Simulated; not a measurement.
{"formula": "Ti6Sn5", "space_group": "Immm", "property": "magnetic ordering temperature, exchange couplings and magnons", "method": {"name": "r²SCAN linear response, with a classical Monte Carlo", "program": "The DFT code and UppASD 6.0.2"}, "notes": ["The spins are turned slightly, with all the electrons free to relax, and the energy is mapped on E = −Σ J e·e over pairs of unit vectors, so a positive J favours parallel spins.", "The response is on a k-mesh of 64 points, with 452 empty bands and a smearing of 0.1 eV.", "The model leaves out anisotropy, which can hold a collinear order against a small gain.", "The Curie–Weiss temperature is much rougher than an ordering temperature, and can have the wrong sign where couplings compete.", "The spins' sizes are as the DFT code shares out the whole cell's spin among its atoms, which gives them much of what they induce around them.", "A coupling's neighbours are the number of such pairs that an atom of its first site has, on average.", "An element's sites are numbered as they come in the structure.", "The values leave out spin–orbit coupling.", "The remaining notes are on the crystal's structure and ground state.", "A real form can lie above another if it is made at high pressure or temperature. DFT can also misrank two forms, as r²SCAN puts rutile above anatase, and hcp Co above bcc."], "caution": "Some of these results are doubtful; see the notes after them.", "values": {"neel_temperature_K": null, "mean_field_temperature_K": null, "curie_weiss_temperature_K": 64, "model_keeps_the_order": false, "magnon_bandwidth_meV": null, "mean_spins_as_shares_of_the_whole_spin_μB": {"Ti1": 0.53, "Ti3": 0.46, "Ti4": 0.26}, "chief_couplings": [{"pair": "Ti1–Ti1", "distance_Å": 2.67, "neighbours": 1, "spins": "parallel", "J_meV": 25.3}, {"pair": "Ti1–Ti1", "distance_Å": 3.03, "neighbours": 1, "spins": "parallel", "J_meV": 0.8}, {"pair": "Ti4–Ti4", "distance_Å": 2.85, "neighbours": 1, "spins": "parallel", "J_meV": 0.21}, {"pair": "Ti3–Ti3", "distance_Å": 2.85, "neighbours": 2, "spins": "parallel", "J_meV": 6.2}, {"pair": "Ti3–Ti3", "distance_Å": 4.54, "neighbours": 2, "spins": "opposed", "J_meV": -2.5}, {"pair": "Ti3–Ti3", "distance_Å": 5.71, "neighbours": 2, "spins": "parallel", "J_meV": 2.4}, {"pair": "Ti3–Ti4", "distance_Å": 3.08, "neighbours": 1, "spins": "opposed", "J_meV": -2.1}, {"pair": "Ti1–Ti4", "distance_Å": 3.15, "neighbours": 2, "spins": "opposed", "J_meV": -2.8}, {"pair": "Ti1–Ti3", "distance_Å": 4.73, "neighbours": 2, "spins": "opposed", "J_meV": 1.6}, {"pair": "Ti1–Ti3", "distance_Å": 4.73, "neighbours": 2, "spins": "parallel", "J_meV": 1.0}]}, "structure": {"cell": {"a": 5.708, "b": 9.089, "c": 16.578}, "sites": [["Ti", "4e", 0.2343, 0, 0], ["Ti", "4i", 0, 0, 0.3428], ["Ti", "8k", 0.25, 0.25, 0.25], ["Ti", "8l", 0, 0.2715, 0.0859], ["Sn", "4f", 0.255, 0.5, 0], ["Sn", "4i", 0, 0, 0.1695], ["Sn", "4j", 0.5, 0, 0.2929], ["Sn", "8l", 0, 0.3074, 0.3954]], "relaxed_in": "r²SCAN", "starting_structure": "a measured one from the Crystallography Open Database"}, "ground_state": {"method": "r²SCAN", "program": "dft", "energy_above_hull_meV_per_atom": 26, "magnetic_order": "antiferromagnetic", "kind_of_order_is_decided_in_this_method": false}, "notes_on_the_results": {"notes": ["In this calculation it is a metal. The moments on Ti2 (0.17 μB) and Ti4 (0.20 μB) count as induced, and not as spins. Its k-mesh is coarser than usual, since the response on the usual one is too large for what a run is given here, so the couplings are less well converged.", "All of one atom's couplings add up to: Ti1 +28.9, Ti3 +28.2, Ti4 +17.3 meV. In such a sum each counts as positive where it favours this order. The model fades them out between 7 and 14 Å, and each sum is of the faded ones, though the chief couplings are given whole. Couplings that aren't listed change these sums markedly. In the model, parallel spins lie 6.7 meV per spin above this order, with the structure held.", "Cooled in UppASD, the model ends in a spiral or canted state, 0.46 meV per spin below this order. That gain is 3.5% of the cooled state's energy. In that state the Ti1–Ti3 pairs at 4.73 Å that are opposed in this order have a mean cosine of −0.13, and the Ti1–Ti4 pairs at 6.90 Å that are opposed in this order have a mean cosine of +0.38.", "In a classical Monte Carlo (UppASD) the cooled state orders at 61 K, against 120 K in mean field. Since that state isn't the collinear order that was calculated, neither of its temperatures is given as a value. Couplings from small turns may not hold so far from the calculated order, so they suggest only that turning some spins would lower it. Moments this small change their size as they turn, which the model leaves out, so the temperatures may be wrong by a factor of two or more.", "The remaining notes are on the crystal's structure and ground state.", "The crystal lies 26 meV per atom above another structure of this formula, a measured one (COD 1528037) in space group P6_3/mmc.", "The magnetic order is undecided, since the lowest states are too close to rank with confidence. DFT often gives a metal weak moments that the real one lacks, so this one's may not be real."]}, "run_times": {"this_property": ["r²SCAN single point (44 atoms, 24 k-points, spin-polarised, light settings): 94 s on 16 vCPUs (AMD EPYC).", "r²SCAN single point with exchange couplings, out of memory (44 atoms, 150 k-points, spin-polarised): 15 s on 16 vCPUs (AMD EPYC).", "r²SCAN single point with exchange couplings (44 atoms, 64 k-points, spin-polarised): 2.4 h on 32 vCPUs (AMD EPYC).", "UppASD, classical Heisenberg Monte Carlo temperature scan with the model's ground state (16 spins and 1,720 couplings per cell, supercells of some thousands of spins): 52 s on 16 vCPUs (AMD EPYC).", "Together these used 79 vCPU-hours."]}}